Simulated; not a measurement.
{"formula": "Zn2Sn2Sb3P", "space_group": "C2", "property": "infrared spectrum", "method": {"name": "r²SCAN+rVV10, from the harmonic vibrations at Γ and the Born charges, with the response to a field in r²SCAN", "program": "dft", "known_error": "In our tests of r²SCAN on 200 measured infrared and Raman lines of 41 crystals, half of the frequencies were within 1.6% and nine in ten within 7%, soft ones worst, but no intensity was compared with a measurement."}, "notes": ["By symmetry, the optical modes are 10A + 11B, seen in both Raman and infrared spectra.", "Only a few kinds of bond are examined in naming a mode's motion, so it may also stretch others.", "The lines are at their harmonic, transverse frequencies. Stability away from Γ wasn't calculated. Intensities are areas, averaged over directions and for a mole of the formula as it's written. A relative one has the largest as 100. Brackets give the direction of the field that is absorbed. Only the main shares of the kinetic energy are given.", "The remaining notes are on the crystal's structure and ground state.", "The ground state's two gaps alone don't show whether spin–orbit coupling has inverted the bands.", "With spin–orbit coupling a gap in r²SCAN+rVV10 is usually too narrow, unless the bands are inverted, so it needn't be nearer the real one than the gap without."], "caution": "Some of these results are doubtful; see the notes after them.", "values": {"infrared_active_lines": 21, "strongest_line_cm-1": 307, "its_intensity_km_per_mol": 327, "total_intensity_km_per_mol": 1319, "highest_polar_longitudinal_frequency_cm-1": 328, "lines": [{"frequency_cm-1": 52, "symmetry": "A (∥ b)", "relative_intensity": 0, "raman_active": true, "kinetic_energy": "Sb 45%, Sn 32%, Zn 21%"}, {"frequency_cm-1": 52, "symmetry": "B (⊥ b)", "relative_intensity": 0, "raman_active": true, "kinetic_energy": "Sb 45%, Sn 29%, Zn 23%"}, {"frequency_cm-1": 74, "symmetry": "B (⊥ b)", "relative_intensity": 1, "raman_active": true, "kinetic_energy": "Sb 36%, Sn 32%, Zn 28%"}, {"frequency_cm-1": 74, "symmetry": "A (∥ b)", "relative_intensity": 0, "raman_active": true, "kinetic_energy": "Sb 55%, Zn 25%, Sn 21%"}, {"frequency_cm-1": 77, "symmetry": "A (∥ b)", "relative_intensity": 0, "raman_active": true, "kinetic_energy": "Sn 35%, Sb 35%, Zn 26%"}, {"frequency_cm-1": 80, "symmetry": "B (⊥ b)", "relative_intensity": 2, "raman_active": true, "kinetic_energy": "Sb 39%, Zn 29%, Sn 26%"}, {"frequency_cm-1": 152, "symmetry": "A (∥ b)", "relative_intensity": 0, "raman_active": true, "kinetic_energy": "Sb 40%, Sn 37%, Zn 20%"}, {"frequency_cm-1": 153, "symmetry": "B (⊥ b)", "relative_intensity": 4, "raman_active": true, "kinetic_energy": "Sb 57%, Sn 19%, Zn 19%"}, {"frequency_cm-1": 155, "symmetry": "B (⊥ b)", "relative_intensity": 0, "raman_active": true, "kinetic_energy": "Zn 57%, Sn 25%, Sb 17%"}, {"frequency_cm-1": 156, "symmetry": "A (∥ b)", "relative_intensity": 2, "raman_active": true, "kinetic_energy": "Zn 51%, Sb 33%"}, {"frequency_cm-1": 166, "symmetry": "B (⊥ b)", "relative_intensity": 0, "raman_active": true, "kinetic_energy": "Sb 64%, Zn 25%"}, {"frequency_cm-1": 179, "symmetry": "A (∥ b)", "relative_intensity": 0, "raman_active": true, "kinetic_energy": "Sn 50%, Zn 29%, Sb 21%"}, {"frequency_cm-1": 182, "symmetry": "B (⊥ b)", "relative_intensity": 10, "raman_active": true, "kinetic_energy": "Sb 54%, Sn 44%"}, {"frequency_cm-1": 187, "symmetry": "A (∥ b)", "relative_intensity": 5, "raman_active": true, "kinetic_energy": "Zn 47%, Sb 36%, Sn 16%"}, {"frequency_cm-1": 191, "symmetry": "A (∥ b)", "relative_intensity": 0, "raman_active": true, "kinetic_energy": "Sb 44%, Sn 30%, Zn 26%"}, {"frequency_cm-1": 192, "symmetry": "B (⊥ b)", "relative_intensity": 37, "raman_active": true, "kinetic_energy": "Sb 46%, Zn 43%"}, {"frequency_cm-1": 195, "symmetry": "A (∥ b)", "relative_intensity": 35, "raman_active": true, "kinetic_energy": "Sb 42%, Zn 29%, Sn 28%"}, {"frequency_cm-1": 195, "symmetry": "B (⊥ b)", "relative_intensity": 33, "raman_active": true, "kinetic_energy": "Sb 45%, Sn 34%, Zn 21%"}, {"frequency_cm-1": 307, "symmetry": "B (⊥ b)", "relative_intensity": 100, "raman_active": true, "kinetic_energy": "P 86%"}, {"frequency_cm-1": 310, "symmetry": "A (∥ b)", "relative_intensity": 80, "raman_active": true, "kinetic_energy": "P 83%", "motion": "stretches Zn–P"}, {"frequency_cm-1": 321, "symmetry": "B (⊥ b)", "relative_intensity": 90, "raman_active": true, "kinetic_energy": "P 82%, Zn 17%", "motion": "stretches Zn–P"}]}, "structure": {"cell": {"a": 13.663, "b": 6.126, "c": 6.108, "beta": 116.38}, "sites": [["Zn", "4c", 0.1148, 0, 0.8399], ["Sn", "4c", 0.1212, 0.4611, 0.3856], ["Sb", "2a", 0, 0.7525, 0], ["Sb", "4c", 0.2494, 0.7282, 0.7824], ["P", "2b", 0, 0.2131, 0.5]], "relaxed_in": "r²SCAN+rVV10", "starting_structure": "a calculated one from the Open Quantum Materials Database"}, "ground_state": {"method": "r²SCAN+rVV10", "program": "dft", "energy_above_hull_meV_per_atom": 21, "magnetic_order": "none"}, "notes_on_the_results": {"notes": ["The second strongest line, at 321 cm⁻¹, is 90% as strong as the strongest, so a small error could make them change places.", "The Born charges, as means over directions and each element's atoms, are 1.67 for Zn, 1.95 for Sn, −1.51 for Sb and −2.70 for P. A line's dipole needn't follow from the mean Born charges, since their principal values run from −2.13 to −0.80 for Sb.", "Spin–orbit coupling may invert the bands, and these values, which leave it out, could then be far off.", "The remaining notes are on the crystal's structure and ground state.", "In r²SCAN+rVV10, a gap as narrow as this crystal's is often half the real one, or less."]}, "run_times": {"this_property": ["r²SCAN+rVV10 finite-difference Γ-point phonons with their ground state (8 atoms, 200 k-points): 3.2 min on 16 vCPUs (AMD EPYC).", "r²SCAN DFPT permittivity and Born charges with their ground state (8 atoms, 200 k-points, further k-points of its own for the field's response): 23 min on 4 vCPUs (Intel Xeon Platinum 8375C).", "Together these used 2.4 vCPU-hours."]}}